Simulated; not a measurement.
{"material": "rutile TiO₂ with 1 Ga for Ti and 1 Ta for Ti in 8 formula units, in the lowest arrangement found, stress-free", "wanted": "its energy against competing phases", "series": ["rutile TiO₂ with 1 M for Ti and 1 Ta for Ti in 8 formula units, in the lowest arrangement found, stress-free: M changes", "rutile TiO₂ with 1 Ga for Ti in 8 formula units, made neutral, in the lowest arrangement found, stress-free: what makes it neutral changes", "rutile TiO₂ with 1 Ga for Ti and 1 M for Ti in 8 formula units, in the lowest arrangement found, stress-free: M changes", "rutile TiO₂ with n times 1 Ga for Ti and 1 Ta for Ti, in the lowest arrangement found, stress-free: the share changes"], "method": "Plane-wave PAW DFT in VASP 6.6.1 (a patched build, r10), at 0 K and without spin, in a neutral periodic cell, Ti₆GaTaO₁₆. It has a cutoff of 600 eV, mostly the GW potentials, a correction for Pulay stress, and 16 k-points, moved a quarter of a step off Γ. The learned potential PET-MAD relaxed all 4 distinct arrangements of the added and missing atoms. It then searched for distortions from 37 shaken starts, and PBEsol relaxed its lowest 3 minima and went on from the lowest. As the cell repeats, its added Ga and Ta atoms form endless rows of sites under 4.7 Å apart. Each functional relaxed the atoms and the lattice itself, and went on downhill wherever a vibration at Γ was unstable, alone or with a strain, whose stiffness was taken from the learned potential. So only distortions with this cell's period were tried. Each other phase has its own search and relaxations, in a cell and on a k-mesh of its own. The α-PbO₂-type cell had no test of its vibrations in DFT. HSE06's energies are for the r²SCAN+rVV10 structures, as PBEsol's on a fine k-mesh plus the hybrid's change from it on a coarse one.", "definitions": "A formula unit is that of the undoped host, TiO₂, with its share of any added or missing atoms. Energies have no zero-point or thermal part, and no surfaces. A cell's framework is the bonds of the cations on Ti's sites, up to 1.3 times each one's mean length. The cell counts as its phase while it keeps most of the ideal framework's bonds, gains few others, and keeps roughly its shape, so it may be tilted, distorted, or rebuilt around a dopant. Coordinations are Hoppe's effective ones.", "known_errors": ["Against measurements, where the first method is judged by marks that were set beforehand.", "The enthalpy from undoped rutile to anatase, brookite and α-PbO₂-type TiO₂, in r²SCAN+rVV10, PBEsol, the LDA and HSE06: 3 changes are off by 169%, 287%, 240% and 305% of their mean size (mark 50%); the sign is right in 0, 0, 0 and 0 of 3 (mark 100%). That misses.", "Every method here puts undoped anatase, brookite and α-PbO₂-type TiO₂ below rutile, though all three are measured to lie above it.", "In four cases, finer k-meshes moved these energies by up to 1.5 meV per formula unit (6% of that difference), and HSE06's by up to 4 meV (1% of that one).", "A doped cell is one arrangement, and not an average over them. So the arrangement, and the cell's shape, can decide the sign of a change, and of a trend with the share.", "The learned potential slightly favours polar forms. Of the first 135 cells that were searched again from another seed, two ended lower, by 1 and 4 meV per formula unit. "], "the anatase phase's energy over the rutile one's, in meV per formula unit": {"r²SCAN+rVV10": 11.1, "PBEsol": -48.8, "LDA": -20.7, "HSE06": -79.0, "methods_agree_on_the_sign": "no"}, "the α-PbO₂-type phase's energy over the rutile one's, in meV per formula unit": {"r²SCAN+rVV10": -31.5, "PBEsol": -27.1, "LDA": -35.6, "HSE06": -11.6, "methods_agree_on_the_sign": "yes"}, "changes": {"from": "rutile TiO₂, stress-free", "the anatase phase's energy over the rutile one's, in meV per formula unit": {"r²SCAN+rVV10": 15.4, "PBEsol": 14.0, "LDA": 13.9, "HSE06": 12.3, "methods_agree_on_the_sign": "yes"}, "the α-PbO₂-type phase's energy over the rutile one's, in meV per formula unit": {"r²SCAN+rVV10": -4.9, "PBEsol": -4.7, "LDA": -7.1, "HSE06": -5.4, "methods_agree_on_the_sign": "yes"}}, "each_phase_in_r²SCAN+rVV10": {"rutile": {"space_group": "Cm", "a_b_c_A": [4.601, 4.601, 2.971], "volume_per_formula_unit_A3": 31.44, "mean_bond_A_and_coordination": {"Ti": [1.952, 5.8], "Ga": [1.981, 6.0], "Ta": [1.976, 6.0]}, "framework's_bonds": {"ideal": 48, "lost": 0, "new": 0}, "largest_shift_from_an_ideal_site_A": 0.14, "HSE06_gap_eV": 3.6}, "anatase": {"space_group": "P-42m", "a_b_c_A": [3.778, 3.778, 9.669], "volume_per_formula_unit_A3": 34.51, "mean_bond_A_and_coordination": {"Ti": [1.947, 5.9], "Ga": [1.965, 5.9], "Ta": [1.971, 5.9]}, "framework's_bonds": {"ideal": 48, "lost": 0, "new": 0}, "largest_shift_from_an_ideal_site_A": 0.06, "HSE06_gap_eV": 3.78}, "α-PbO₂-type": {"space_group": "P1", "a_b_c_A": [4.555, 5.517, 4.907], "volume_per_formula_unit_A3": 30.83, "mean_bond_A_and_coordination": {"Ti": [1.94, 5.5], "Ta": [1.972, 5.8], "Ga": [1.977, 5.8]}, "framework's_bonds": {"ideal": 48, "lost": 0, "new": 0}, "largest_shift_from_an_ideal_site_A": 0.1, "HSE06_gap_eV": 4.16}}, "run_times": ["a search with the learned potential PET-MAD, 3 runs (24 atoms): 88 to 133 s each on 16 vCPUs (Intel Xeon).", "PBEsol relaxation in VASP, 13 runs (24 atoms): 74 to 440 s each on 16 vCPUs (AMD EPYC, Intel Xeon).", "PBEsol forces on displaced atoms in VASP, 9 runs (24 atoms): 728 to 1,270 s each on 16 vCPUs (AMD EPYC, Intel Xeon).", "r²SCAN+rVV10 relaxation in VASP, 3 runs (24 atoms): 562 to 1,980 s each on 16 vCPUs (AMD EPYC).", "PBEsol permittivity and Born charges by perturbation theory in VASP, 3 runs (24 atoms): 975 to 1,420 s each on 16 vCPUs (AMD EPYC).", "r²SCAN+rVV10 forces on displaced atoms in VASP, 6 runs (24 atoms): 684 to 1,329 s each on 16 vCPUs (AMD EPYC, Intel Xeon).", "r²SCAN+rVV10 forces on a crystal that slides across the grid in VASP, 2 runs (24 atoms): 532 to 930 s each on 16 vCPUs (AMD EPYC).", "r²SCAN+rVV10 relaxation under constant forces in VASP, 7 runs (24 atoms): 1,343 to 2,115 s each on 16 vCPUs (AMD EPYC, Intel Xeon).", "r²SCAN+rVV10 levels on a fine mesh in VASP (24 atoms): 1,005 s on 16 vCPUs (AMD EPYC).", "PBEsol relaxation under constant forces in VASP, 2 runs (24 atoms): 636 to 667 s each on 16 vCPUs (AMD EPYC).", "PBEsol levels on a fine mesh in VASP, 4 runs (24 atoms): 224 to 325 s each on 16 vCPUs (AMD EPYC, Intel Xeon).", "LDA relaxation in VASP, 3 runs (24 atoms): 97 to 645 s each on 16 vCPUs (AMD EPYC).", "LDA forces on displaced atoms in VASP, 4 runs (24 atoms): 282 to 823 s each on 16 vCPUs (AMD EPYC, Intel Xeon).", "LDA permittivity and Born charges by perturbation theory in VASP (24 atoms): 925 s on 16 vCPUs (AMD EPYC).", "LDA relaxation under constant forces in VASP, 2 runs (24 atoms): 244 to 746 s each on 16 vCPUs (Intel Xeon).", "LDA levels on a fine mesh in VASP (24 atoms): 274 s on 16 vCPUs (Intel Xeon).", "HSE06 single point in VASP, 3 runs (24 atoms): 997 to 1,700 s each on 32 vCPUs (AMD EPYC).", "dielectric-dependent hybrid single point in VASP (24 atoms): 983 s on 32 vCPUs (AMD EPYC).", "a search with the learned potential PET-MAD (24 atoms): 93 s on 32 vCPUs (Intel Xeon)."]}